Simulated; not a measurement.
{"step": "cyclo[CCHCHCHCHCH]* → cyclo[CCCHCHCHCH]* + H*", "face": "C54-TiSi₂(131)", "about": "Part of a network of reactions for the thermal atomic layer deposition of TiSi2 on itself. The slab was cut from the crystal at rev-vdW-DF2's lattice (a = 4.805, b = 8.267, c = 8.541 Å), and is 7.5 Å thick, with its lowest 50% of atoms held and Si and Ti outermost. In rev-vdW-DF2 its surface energy is 10% above that of the lowest face that was tried, (111), at chemical potentials midway between those of the film's equilibria with its two neighbouring solids. In rev-vdW-DF2's tests of this slab with Cl, CO and an adatom, a finer k-mesh than the energies' moved an energy of adsorption by up to 0.01 eV (0.8%), a wider cell (where the site was the same) by 0.008 eV (0.5%), and more held layers by 0.01 eV (0.7%), where the percentages are of those energies' mean size. By rev-vdW-DF2's static energies this ending would take up more Si even at the film's Si-poor limit, so a lone fragment here binds to a face that would probably be partly covered. The film is taken to be this form of the crystal, though it may grow in another, or be amorphous.", "method": "Plane-wave PAW DFT in our DFT code. rev-vdW-DF2 made the structures and vibrations, from starts that learned potentials proposed, and r²SCAN+rVV10, optB88-vdW and RPBE are single points on those structures. optB88-vdW is close kin to rev-vdW-DF2, so their agreement shows little, and RPBE has no dispersion, so it binds large fragments too weakly. A star marks what is adsorbed. Each fragment is alone in its cell on a clean face, where a film that grows is crowded and rough. Energies are electronic, with no zero-point energy unless they say so. The slab is Ti24Si48, with its lowest 36 atoms held, in a cell of 1.11 nm² by 25 Å, with a dipole correction. Its k-mesh is 2×2 shifted for structures and 3×3 shifted for energies, which are extrapolated from a Gaussian smearing of 0.2 eV. Each energy had a search for lower electronic states. rev-vdW-DF2's also tested for a magnet, and the other methods have spin only where it found one. Wavenumbers are with the slab held still, so by the reduced mass the stretch of a bond to one of its atoms is too low, by up to about half where that atom is much the lighter. Reactants and products are each at their lowest found, and apart, from runs that aren't among those timed here. Atoms count as bonded within 1.22 times the sum of their covalent radii plus 0.1 Å, and hollows of different stacking aren't told apart.", "search": "The learned potential PET-MAD began 18 scans and 40 guesses with the bonds half made, and refined the lowest, which it also tried at 24 other places. Another learned potential climbed from 32 copies of the lowest tops. DFT tried 3 of the lowest paths, and a lower one may exist. Moves between sites and conformers are taken to be faster than the step. One calculator jumped between all these structures, which is the likely cause of any warning on its trajectory's energy.", "known_errors": ["Against 15 barriers of small molecules on Ru, Rh, Ir and NiAl, derived from measurements (three are those of functionals that match molecular beams, one of them RPBE), the mean absolute error was 0.41 eV (46% of the mean size) in rev-vdW-DF2, 0.50 (55%) in r²SCAN+rVV10, 0.35 (39%) in optB88-vdW and 0.16 (18%) in RPBE. On average rev-vdW-DF2 put the 7 from the gas 0.56 eV (77%) too low, the 5 splittings on the surface 0.29 eV (31%) too low and the 3 recombinations 0.28 eV (22%) too high. In rev-vdW-DF2, 29 differences between them of over 0.2 eV (0.87 on average) were 58% off, and 86% had the right sign. So rev-vdW-DF2 missed our pass mark (0.2 eV and 25%, with differences under 50% off and 85% right in sign). RPBE met it. Trends between faces are barely tested. No measured case had a halogen, a precursor or a large ligand, or was on Mo or a silicide.", "A random 162 steps were searched again on PET-MAD alone, about three times as hard and from another seed. In rev-vdW-DF2 its top was over 0.1 eV lower (about 14% of a typical barrier) in 24, and that much higher in 11. Only 10 of the lower ones were converged saddles that lead to the products, and those were at most 0.5 eV lower.", "As a test of the program alone, VASP made r²SCAN+rVV10 single points on the same structures for 1099 steps of smaller fragments without spin. Its barriers differed from our DFT code's by a mean 0.004 eV (0.6% of their mean size), and by at most 0.03."], "outcome": "The top is a saddle that was converged on DFT's forces, with a negative curvature along its mode. DFT relaxations from its two sides gave the structures before and after it. Those could stop at 0.05 eV/Å, so either may be a shelf and no true minimum.", "top_above_the_reactants_eV": {"rev-vdW-DF2": 0.87, "r²SCAN+rVV10": 0.9, "optB88-vdW": 0.95, "RPBE": 1.02, "range": "0.15 eV, 16% of their mean size (0.08 eV without RPBE)"}, "reaction_energy_eV": {"rev-vdW-DF2": 0.2, "r²SCAN+rVV10": 0.16, "optB88-vdW": 0.18, "RPBE": 0.31, "range": "0.15 eV, 71% of their mean size (0.04 eV without RPBE)", "signs": "agree"}, "rates": {"about": "By transition-state theory, at kT/h over the highest in free energy of the top and the two sides, with no tunnelling, diffusion or count of equivalent paths. Where two fragments meet, a constant is per site, and is to be multiplied by both coverages. The adsorbate's atoms vibrate harmonically on a rigid slab, with imaginary modes and those under 50 cm⁻¹ raised to that, which understates the entropy of what is loosely bound.", "°C": [200, 300, 400], "forward": {"rev-vdW-DF2_zero_point_change_to_the_top_eV": -0.18, "rev-vdW-DF2_prefactor_over_the_top_at_300_°C_per_s": "7.5e+12", "log10_rate_constant_per_s": {"rev-vdW-DF2": [5.4, 6.8, 7.8], "r²SCAN+rVV10": [5.1, 6.5, 7.5], "optB88-vdW": [4.6, 6.1, 7.1], "RPBE": [3.9, 5.5, 6.7], "range": [1.5, 1.3, 1.1], "range_without_RPBE": [0.8, 0.7, 0.7]}}, "backward": {"rev-vdW-DF2_zero_point_change_to_the_top_eV": -0.05, "rev-vdW-DF2_prefactor_over_the_top_at_300_°C_per_s": "1.4e+13", "log10_rate_constant_per_s": {"rev-vdW-DF2": [6.4, 7.7, 8.5], "r²SCAN+rVV10": [5.7, 7.0, 8.0], "optB88-vdW": [5.4, 6.8, 7.8], "RPBE": [6.1, 7.4, 8.3], "range": [1.0, 0.9, 0.7], "range_without_RPBE": [1.0, 0.9, 0.7]}}}, "in_rev-vdW-DF2": {"apart": {"cyclo[CCHCHCHCHCH]*": "C to 1 Si and 1 Ti; C to 1 Ti (×5)", "cyclo[CCCHCHCHCH]*": "C to 1 Si and 1 Ti (×2); C to 1 Ti (×4)", "H*": "H to 2 Ti"}, "along_the_path": {"before": {"eV_against_the_top_on_the_structures_mesh": -0.79, "parting_C2–H3_Å": 1.12, "bonded": "C to 1 Si and 1 Ti; C to 2 Ti; C to 1 Ti (×4)"}, "top": {"eV_against_the_top_on_the_structures_mesh": 0.0, "parting_C2–H3_Å": 1.62, "bonded": "C to 1 Si and 1 Ti; C to 2 Ti; H to 1 Si and 1 Ti; C to 1 Ti (×4)"}, "after": {"eV_against_the_top_on_the_structures_mesh": -0.21, "parting_C2–H3_Å": 2.31, "bonded": "C to 1 Si and 1 Ti; C to 2 Ti; H to 1 Si and 1 Ti; C to 1 Ti (×4)"}}, "at_the_top": {"bonds_to_the_slab_Å": {"C1–Si(s)": [1.89], "C1–Ti(s)": [2.3], "C2–Ti(s)": [2.22, 2.27], "H3–Si(s)": [1.84], "H3–Ti(s)": [1.84], "C4–Ti(s)": [2.41], "C6–Ti(s)": [2.45], "C8–Ti(s)": [2.43], "C10–Ti(s)": [2.4]}, "own_bonds_Å": {"C1–C2": 1.42, "C2–C4": 1.42, "C4–C6": 1.41, "C6–C8": 1.41, "C1–C10": 1.44, "C8–C10": 1.41}, "bader_charge_e": -1.66, "bader_charges_e": {"C1": -0.78, "C2": -0.4, "C4": -0.11, "C6": -0.1, "C8": -0.11, "C10": -0.11}, "work_function_eV": {"clean": 4.38, "with_it": 4.03}, "d_band_centre_of_the_bonded_atoms_when_clean_eV": 1.09, "largest_move_of_a_slab_atom_Å": 0.28, "wavenumbers_cm-1": "958i 150 165 194 267 293 347 445 468 606 622 663 741 760 827 864 904 962 993 1014 1048 1131 1153 1310 1347 1364 1432 1454 1465 3009 3062 3093 3104", "structure_Å": "C1 0.00 0.00 1.40; C2 -1.15 -0.83 1.33; H3 -1.55 -2.37 1.03; C4 -2.36 -0.38 1.94; H5 -3.23 -1.05 1.96; C6 -2.48 0.93 2.43; H7 -3.44 1.28 2.82; C8 -1.35 1.78 2.45; H9 -1.44 2.80 2.82; C10 -0.11 1.30 2.00; H11 0.77 1.95 2.04; Ti(s) -1.61 1.05 0.14; Si(s) 1.25 -0.08 -0.02; Ti(s) -0.68 -1.94 -0.54; Si(s) -2.79 -3.24 -0.01"}}, "run_times": ["a search for a fragment's poses with the learned potential PET-MAD (83 atoms): 683 s on 16 vCPUs (AMD EPYC).", "a search for a step's saddles with the learned potential PET-MAD (83 atoms): 698 s on 16 vCPUs (AMD EPYC).", "rev-vdW-DF2 search for a saddle and its ends in our DFT code, with the learned potential PET-MAD choosing the steps (83 atoms): 442 s on 16 vCPUs (AMD EPYC).", "rev-vdW-DF2 relaxation of a slab in our DFT code (72 atoms): 31 s on 16 vCPUs (AMD EPYC).", "rev-vdW-DF2 single point on a slab in our DFT code, with a search for lower electronic states, 3 runs (72 to 83 atoms): 14 to 344 s each on 16 vCPUs (AMD EPYC, Intel Xeon).", "r²SCAN+rVV10 single point on a slab in our DFT code, with a search for lower electronic states, 2 runs (72 to 83 atoms): 104 to 274 s each on 16 vCPUs (AMD EPYC, Intel Xeon).", "optB88-vdW single point on a slab in our DFT code, with a search for lower electronic states, 2 runs (72 to 83 atoms): 31 to 77 s each on 16 vCPUs (AMD EPYC, Intel Xeon).", "RPBE single point on a slab in our DFT code, with a search for lower electronic states, 2 runs (72 to 83 atoms): 40 to 104 s each on 16 vCPUs (Intel Xeon).", "searches for saddles and their ends with a learned potential, and not DFT (83 atoms): 40 s on one shared H100.", "rev-vdW-DF2 force constants of an adsorbate by finite differences in our DFT code, 2 runs (83 atoms): 291 to 1,192 s each on 16 vCPUs (AMD EPYC, Intel Xeon)."]}